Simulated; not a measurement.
{"material": "amorphous La₁O₀.₉₁N₀.₃₉ on monolayer MoTe₂", "family": "amorphous insulators on monolayer channels", "design": {"channel": "MoTe2", "host": "La", "guest": null, "share": 0.3, "nitrogen": 0.3}, "what": "band alignment of amorphous La₁O₀.₉₁N₀.₃₉ and monolayer MoTe₂, as the mean of 16 stacks", "method": "A stack is periodic, with one perfect trigonal prismatic sheet of 12 formula units between the two faces of a film of the insulator. The film was melted and quenched alone by the learned potential PET-MAD, with every mass set to 25 u, and four hydrogens on each face, which extra anions balance (two H₂O in an oxide). Restraints kept it within 21 Å, the anions apart, and each hydrogen on an anion near its face. That potential, with D3's dispersion, laid the sheet on the film and set the stack's height. Then r²SCAN+rVV10 relaxed its atoms for up to about eight steps at Γ, and r²SCAN at one other k-point lined up the sheet and the film's middle by the potentials at their atoms. The insulator's edges are medians over 6 cells of the glass alone, which PET-MAD quenched and r²SCAN relaxed. They are from PBE0 with 1/ε∞ of exact exchange, in one snapshot of PET-MAD's zero-point and 300 K vibrations. The sheet is cut from the 2H crystal, as r²SCAN+rVV10 relaxes that. Its edges are the free sheet's in HSE06, each moved as spin–orbit coupling moves r²SCAN's. The code is our DFT code, but for the crystal, the spin–orbit shifts and the glass's ε∞, which are VASP's. The optical permittivity is from r²SCAN in VASP.", "check_against_measurements": {"summary": "This method failed its check, against 20 barriers for holes by photoemission on MoS₂ and WS₂ of one or more layers. A change of insulator was 1.31 eV off (root mean square), where 0.5 was allowed and predicting no change gives 1.28. The values were 1.0 eV off, and the worst, one each of TiO₂ and ZnO, 2.5 eV. Three changes of channel on silica were 0.95 eV off, against 0.57. Six conduction edges by internal photoemission were from 0.4 eV too low to 1.4 eV too high. These figures are from before hydrogen was tethered to the anions in the melt. The channel's gap, which the barrier for electrons subtracts, is unchecked, as are the density, the permittivity and the bonds.", "properties": {}}, "caveats": ["The barriers rest on the dipoles of the film's faces, which the potential and the assumed amount of hydrogen set, and the standard errors leave that out. The potential feels no long-range field, and nothing keeps a film unpolarised. So a stack's barriers are for the film's middle, between faces whose own can differ by 2 eV. An insulator that is grown on a sheet may meet it quite differently, and its screening of the sheet's gap isn't included.", "A stack has a gap if r²SCAN gives it over 0.3 eV at its one k-point. The others are averaged in, and the mean is unsound if they are the majority.", "By our own rule, a cell is partly crystallised if its cations' strongest Bragg peak is over half a perfect crystal's. Glassy ones have 0.15 to 0.4 of it, and some lie between.", "The hybrid's gaps of these glasses can miss those of real films by about 2 eV either way. Silica's is 9.9 eV against a measured 8.9 (Afanas'ev and Stesmans, 2000).", "The quick quench leaves defects in some films, such as molecules of water, or silicon with under four anions."], "percent_of_stacks_with_a_gap": 0.0, "channel_gap_ev": 1.373, "values": {"electron_barrier_ev": null, "hole_barrier_ev": null, "insulator_gap_ev": 2.799, "density_g_cm3": 5.761, "optical_permittivity": 4.998}, "standard_errors_of_sampling": {"electron_barrier_ev": 0.128, "hole_barrier_ev": 0.083, "insulator_gap_ev": 0.118, "density_g_cm3": 0.041, "optical_permittivity": 0.052}, "standard_deviation_between_stacks_ev": 0.312, "with_the_glass_edges_from": {"r2scan": {"electron_barrier_ev": null, "hole_barrier_ev": null}, "hse06": {"electron_barrier_ev": null, "hole_barrier_ev": null}, "dielectric_dependent_pbe0_at_rest": {"electron_barrier_ev": null, "hole_barrier_ev": null}}, "partly_crystallised_but_counted_with_the_rest": {"stacks": "4 of 16", "cells_of_the_glass": "2 of 6"}, "estimate_for_four_sheets": {"how": "No such stack was calculated. Four free sheets' edges are placed by the potentials at their outermost sheet's atoms, in the monolayer's line-up. They are from a 6×6 k-mesh, which can widen the gap by about 0.1 eV.", "electron_barrier_ev": null, "hole_barrier_ev": null, "channel_gap_ev": 1.36}, "definitions": "The barrier for holes is the channel's valence edge less the insulator's, and that for electrons is the insulator's conduction edge less the channel's. By our own rule, the glass's valence edge passes over one filled level for every 20 anions, which in oxides usually puts it 0.2 to 0.7 eV under the highest, and with nitrogen can put it further. Its conduction edge passes over up to as many empty levels that are spread over fewer than ten atoms.", "notes_on_the_results": {"why_null": "Most of this design's stacks have no gap, so charge can cross their interfaces and pin the line-up. The mean barriers are left null, as are those of each stack with no gap."}, "run_times": ["r²SCAN and HSE06 on the channel in our DFT code, 2 runs (3 to 12 atoms): 17 to 235 s each on 16 vCPUs (AMD EPYC, Intel Xeon).", "melt, quench and vibrations of the glass with PET-MAD, 6 runs (92 atoms): 809 to 1,671 s each on 4 vCPUs (AMD EPYC, Intel Xeon).", "r²SCAN relaxation of the glass in our DFT code, 6 runs (92 atoms): 412 to 1,314 s each on 16 vCPUs (AMD EPYC).", "levels of the glass in our DFT code, once with HSE06 and twice with dielectric-dependent PBE0, 6 runs (92 atoms): 327 to 481 s each on 16 vCPUs (AMD EPYC).", "melt and quench of the film with PET-MAD, 16 runs (136 atoms): 1,942 to 4,006 s each on 4 vCPUs (AMD EPYC).", "relaxation of the sheet on the film with PET-MAD and D3, 16 runs (172 atoms): 446 to 1,077 s each on 4 vCPUs (AMD EPYC).", "r²SCAN+rVV10 relaxation of the stack in our DFT code, 16 runs (172 atoms): 159 to 588 s each on 16 vCPUs (AMD EPYC, Intel Xeon)."]}